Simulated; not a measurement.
{"formula": "LiBr7", "space_group": "P-1", "property": "Bader charges", "method": {"name": "r²SCAN+rVV10, with Bader's analysis of the density", "program": "our DFT code", "known_error": "In our tests on over 100 crystals, our DFT code's and VASP's mean charges of an element differed by 0.01 e in the median, and by about 0.3 e at most, in perchlorates, where our DFT code's match a calculation with all the electrons."}, "notes": ["Sites are numbered by element in the order of the structure's list, and are given only where an element's atoms differ by 0.05 e or more.", "A Bader charge is not an oxidation state: in a salt it's usually smaller, and in an alloy it also counts how the atoms share the space.", "Our own script averages the atoms' charges, and gives any maximum of the density on a bond between two like atoms of a non-metal or metalloid to those atoms.", "The remaining notes are on the crystal's structure and ground state.", "The gap of a halide in r²SCAN+rVV10 is typically 25 to 35% too narrow, by our tests."], "caution": "The crystal's structure or ground state is in some doubt; see the notes after the results.", "structure": {"cell": {"a": 8.337, "b": 7.559, "c": 8.612, "alpha": 96.98, "beta": 101.01, "gamma": 66.23}, "sites": [["Li", "2i", 0.2066, 0.4757, 0.1486], ["Br", "2i", 0.0648, 0.2256, 0.9684], ["Br", "2i", 0.0973, 0.2384, 0.2659], ["Br", "2i", 0.1454, 0.2483, 0.573], ["Br", "2i", 0.1739, 0.7377, 0.4177], ["Br", "2i", 0.464, 0.7588, 0.8181], ["Br", "2i", 0.4638, 0.7526, 1.0969], ["Br", "2i", 0.5304, 0.2552, 0.5796]], "relaxed_in": "r²SCAN+rVV10", "starting_structure": "a calculated one from the Open Quantum Materials Database"}, "values": {"mean_charges_e": {"Li": 0.91, "Br": -0.13}, "charges_of_unlike_sites_e": {"Br1": -0.38, "Br2": -0.03, "Br3": -0.12, "Br4": -0.04, "Br5": -0.22, "Br6": -0.01, "Br7": -0.11}, "mean_basin_volumes_Å3": {"Li": 4.2, "Br": 33.9}}, "ground_state": {"method": "r²SCAN+rVV10", "program": "our DFT code", "energy_above_hull_meV_per_atom": 38, "magnetic_order": "none"}, "notes_on_the_results": {"notes": ["The remaining notes are on the crystal's structure and ground state.", "The crystal's relaxation moved far from the starting structure."]}, "run_times": {"this_property": ["Our DFT code, r²SCAN+rVV10 single point with Bader charges (16 atoms, 100 k-points): 28 s on 16 vCPUs (Intel Xeon)."]}}